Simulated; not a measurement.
{"film": "amorphous GeSe", "gas": "He", "method": "Plane-wave PAW DFT in VASP 6.6.1, at Γ, in fixed periodic cells with one neutral molecule or atom of the gas. The learned potential PET-MAD-S 1.6, with D3, proposed the sites and paths, and chose the optimiser's steps. Any structure here was then relaxed on r²SCAN+rVV10's own forces, with a cutoff of 400 eV and VASP's standard PAW datasets for most non-metals. Those settings also gave the vibrations, and leave multiple bonds such as N₂'s about 1% too long. Energies are single points at those structures, with more accurate datasets and a cutoff of 600 eV, in r²SCAN+rVV10, rev-vdW-DF2, PBE0-D3(BJ) and r²SCAN. The last lacks long-range dispersion, and any of them may prefer another site or path than the first's. Spin is assumed to be absent. Energies have no zero-point or thermal term, unless they say so.", "cells": "The film is modelled by 6 periodic cells, with no surface, which were chosen from 10 for a low energy and a wide gap. First a learned NEP potential quenched them from the melt at a median of about 0.5 K/ps under 0.3 GPa, and the learned PET-MAD-S 1.6 annealed those. r²SCAN, in an earlier build of our DFT code, then aged each by keeping whichever of over 100 local disturbances lowered it, and r²SCAN+rVV10 relaxed it to zero stress. This case tried 5 of them, with their atoms relaxed again in VASP.", "check_against_measurements": "This case has no verdict of its own. r²SCAN+rVV10's medians, with zero-point energy, were compared with measurements by marks that were set beforehand. For He, Ne, H₂, O₂, Ar and N₂ in plain, melt-quenched amorphous SiO₂ they're 0.07 eV from silica glass's heats of solution on average, and five bind too strongly. That passes the mark of 0.1 eV, but is 64% of their mean size, so it shows little more than that they're small. SiO₂ of ordinary density that was built by bond switching does the same.", "known_errors": "These are in r²SCAN+rVV10, with percentages of the values' mean size. A case's cells scatter by 0.12 eV (33%) on average, as a standard deviation, so a median of five is itself rough. In cells of 22 films, nearly all of light elements, eight k-points, relaxing at the final settings, or single points in a second code (our DFT code) each moved the value by at most 0.006 eV (under 2%) on average, as did eight copies of the cell with one molecule, in the learned potential. A harder search from another seed found a site more than 0.05 eV lower in 1 of 30 cells, by 0.38 eV (57% of that one).", "film_alone": {"atoms_in_a_cell": {"Ge": 52, "Se": 52}, "density_g_per_cm3": 4.74, "median_gap_at_Γ_eV": {"r²SCAN+rVV10": 0.9, "rev-vdW-DF2": 0.73, "PBE0-D3(BJ)": 1.92, "r²SCAN": 0.91}}, "definitions": "A cell's energy of solution is that of moving one molecule or atom from the vacuum to the lowest site found in that cell, and is negative where it binds. The gas has to stay whole, with no new covalent bond, though it may bind to a metal's ion, and H₂O, NH₃, HF and H₂ to any cation. The potential relaxed it from dozens of starts in each cell, and r²SCAN+rVV10 from the lowest few of those. A real film also has rare sites that cells so small lack, which could hold the first of a gas more tightly. The gas's vibrations are harmonic, with the film held. One whose force constant is negative or under 0.05 eV/Å² is listed as soft, and is raised to that wherever it's used. The film's strain energy is that of its atoms as they stand, with the gas taken away, minus the relaxed film's. Two of the film's atoms count as bonded up to 0.33 Å beyond their covalent radii's sum, but not a metal to a metal, Si or Ge, nor two cations that only share an edge. A bond is listed as broken or made only if their distance also changes by more than 0.5 Å.", "cells_with_a_value": 5, "median_energy_of_solution_eV": {"r²SCAN+rVV10": 0.06, "rev-vdW-DF2": 0.07, "PBE0-D3(BJ)": 0.05, "r²SCAN": 0.11}, "methods_with_dispersion_agree": {"on_the_sign": true, "spread_eV": 0.02, "as_a_percent_of_r²SCAN+rVV10's": 33}, "r²SCAN+rVV10's_median_with_the_gas's_zero-point_energy_eV": 0.09, "by_cell": {"cell 1": {"energy_above_the_free_gas_eV": {"r²SCAN+rVV10": -0.03, "rev-vdW-DF2": -0.04, "PBE0-D3(BJ)": -0.04, "r²SCAN": 0.01}, "r²SCAN+rVV10": {"zero-point_energy_above_the_free_gas's_eV": 0.02, "gas's_wavenumbers_per_cm": [70, 80, 110], "nearest_contacts_Å": "He···Se 3.56, He···Se 3.57, He···Se 3.62, He···Se 3.62, He···Se 3.79, He···Ge 3.80", "gas's_Bader_charge": -0.02, "from_its_centre_to_the_untouched_film's_nearest_atom_Å": 3.56, "film's_largest_move_Å": "Se 0.01", "film's_strain_energy_eV": 0.0, "film's_bonds_changed": "none", "film's_atoms_within_4_Å_of_that_centre": "Se 2.70 0.59 -2.26; Se -2.14 -2.84 -0.39; Se 3.09 -0.06 1.88; Se 0.80 3.53 -0.09; Se -1.89 2.36 2.29; Ge 1.82 -1.86 2.77; Ge -0.92 2.09 -3.13; Se -3.68 0.69 -1.21; Ge 0.88 0.42 -3.83"}}, "cell 2": {"energy_above_the_free_gas_eV": {"r²SCAN+rVV10": 0.07, "rev-vdW-DF2": 0.09, "PBE0-D3(BJ)": 0.05, "r²SCAN": 0.12}, "r²SCAN+rVV10": {"zero-point_energy_above_the_free_gas's_eV": 0.03, "gas's_wavenumbers_per_cm": [110, 160, 260], "nearest_contacts_Å": "He···Se 2.93, He···Se 3.05, He···Se 3.11, He···Se 3.14, He···Se 3.31, He···Ge 3.38", "gas's_Bader_charge": -0.03, "from_its_centre_to_the_untouched_film's_nearest_atom_Å": 2.89, "film's_largest_move_Å": "Se 0.06", "film's_strain_energy_eV": 0.01, "film's_bonds_changed": "none", "film's_atoms_within_4_Å_of_that_centre": "Se -2.62 -0.98 0.86; Se 2.56 1.32 1.00; Se 2.18 -2.16 -0.45; Se -1.99 1.11 -2.17; Se 1.93 1.19 -2.40; Ge -0.30 3.36 -0.22; Se -0.10 -1.80 -3.02; Se -2.15 2.67 1.44; Ge -0.06 -1.01 3.72; Ge 2.31 3.12 -0.85"}}, "cell 3": {"energy_above_the_free_gas_eV": {"r²SCAN+rVV10": -0.02, "rev-vdW-DF2": -0.03, "PBE0-D3(BJ)": -0.03, "r²SCAN": 0.02}, "r²SCAN+rVV10": {"zero-point_energy_above_the_free_gas's_eV": 0.02, "gas's_wavenumbers_per_cm": ["soft", 70, 130], "nearest_contacts_Å": "He···Se 3.42, He···Se 3.42, He···Se 3.48, He···Se 3.62, He···Se 3.91, He···Ge 3.92", "gas's_Bader_charge": -0.02, "from_its_centre_to_the_untouched_film's_nearest_atom_Å": 3.37, "film's_largest_move_Å": "Se 0.05", "film's_strain_energy_eV": 0.0, "film's_bonds_changed": "none", "film's_atoms_within_4_Å_of_that_centre": "Se 0.51 1.09 -3.20; Se 0.53 -2.79 1.90; Se 1.48 3.14 -0.23; Se -1.78 0.87 3.03; Se 2.69 1.53 2.39; Ge -3.63 0.01 1.50; Se 1.49 -3.41 -1.27"}}, "cell 4": {"energy_above_the_free_gas_eV": {"r²SCAN+rVV10": 0.19, "rev-vdW-DF2": 0.23, "PBE0-D3(BJ)": 0.16, "r²SCAN": 0.23}, "r²SCAN+rVV10": {"zero-point_energy_above_the_free_gas's_eV": 0.04, "gas's_wavenumbers_per_cm": [160, 240, 300], "nearest_contacts_Å": "He···Se 2.82, He···Se 2.93, He···Se 2.95, He···Se 2.98, He···Se 3.18, He···Ge 3.29", "gas's_Bader_charge": -0.04, "from_its_centre_to_the_untouched_film's_nearest_atom_Å": 2.75, "film's_largest_move_Å": "Se 0.10", "film's_strain_energy_eV": 0.02, "film's_bonds_changed": "none", "film's_atoms_within_4_Å_of_that_centre": "Se 1.74 1.73 -1.39; Se -0.28 -2.90 -0.25; Se -2.73 -0.06 1.12; Se 0.42 1.15 2.72; Se -1.09 -0.02 -2.99; Ge 2.01 -2.22 -1.35; Se 2.71 -1.65 1.15; Ge 2.03 2.39 1.34; Ge -3.67 -1.34 -0.70; Ge 0.65 1.54 -3.60"}}, "cell 5": {"energy_above_the_free_gas_eV": {"r²SCAN+rVV10": 0.06, "rev-vdW-DF2": 0.07, "PBE0-D3(BJ)": 0.05, "r²SCAN": 0.11}, "r²SCAN+rVV10": {"zero-point_energy_above_the_free_gas's_eV": 0.03, "gas's_wavenumbers_per_cm": [120, 170, 210], "nearest_contacts_Å": "He···Se 3.08, He···Se 3.15, He···Se 3.17, He···Ge 3.31, He···Se 3.33, He···Se 3.37", "gas's_Bader_charge": -0.03, "from_its_centre_to_the_untouched_film's_nearest_atom_Å": 2.96, "film's_largest_move_Å": "Se 0.20", "film's_strain_energy_eV": 0.02, "film's_bonds_changed": "none", "film's_atoms_within_4_Å_of_that_centre": "Se 3.05 -0.16 0.44; Se -1.40 0.06 -2.82; Se -1.78 -0.32 2.60; Ge 0.34 0.91 3.16; Se -1.25 3.05 0.48; Se 0.15 -3.34 -0.45; Ge 2.09 -0.88 2.53; Ge 0.54 -2.78 2.01; Se 1.22 2.50 -2.13; Se -3.25 -1.91 -0.74; Ge 0.04 -1.55 -3.61"}}}, "run_times": ["r²SCAN+rVV10 relaxation and vibrations of the free gas, in VASP (1 atoms): 45 s on 16 vCPUs (AMD EPYC).", "single points in r²SCAN+rVV10, then rev-vdW-DF2, then r²SCAN, then PBE0-D3(BJ), in VASP, 16 runs (1 to 105 atoms): 185 to 11,648 s each on 16 vCPUs (AMD EPYC, Intel Xeon).", "r²SCAN+rVV10 relaxation of the film alone, in VASP, 8 runs (104 atoms): 705 to 4,516 s each on 16 vCPUs (AMD EPYC, Intel Xeon).", "the search for sites and paths with the learned potential PET-MAD-S 1.6, 5 runs (105 atoms): 443 to 3,020 s each on 16 vCPUs (AMD EPYC, Intel Xeon).", "r²SCAN+rVV10 relaxation of the gas at a site, in VASP, 20 runs (105 atoms): 432 to 1,696 s each on 16 vCPUs (AMD EPYC, Intel Xeon).", "r²SCAN+rVV10 search for the saddle at a top, in VASP, 41 runs (105 atoms): 855 to 3,610 s each on 16 vCPUs (AMD EPYC, Intel Xeon).", "r²SCAN+rVV10 relaxations from both sides of the highest top, in VASP, 5 runs (105 atoms): 3,903 to 7,450 s each on 16 vCPUs (AMD EPYC, Intel Xeon).", "single points in r²SCAN+rVV10, in VASP, 10 runs (104 atoms): 1,136 to 2,406 s each on 16 vCPUs (AMD EPYC, Intel Xeon).", "r²SCAN+rVV10 vibrations of the gas in the held film, in VASP, 10 runs (105 atoms): 1,086 to 1,956 s each on 16 vCPUs (AMD EPYC, Intel Xeon)."]}